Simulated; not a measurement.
{"formula": "La2ZnScSe5", "space_group": "Cmc2_1", "property": "electric field gradients and quadrupole couplings", "method": {"name": "r²SCAN", "program": "dft", "known_error": "In our tests on 74 crystals, 83 quadrupole couplings of various elements lay typically 10% from the measured ones, and within 25% four times in five, though small ones can be far off."}, "notes": ["The gradients are for atoms at rest. Vzz is the tensor's principal value of largest size. A coupling is the size of eQVzz/h, for the isotope's tabulated quadrupole moment Q (Stone, IAEA, INDC(NDS)-0833, 2021). A site's number counts its element's sites in the structure's order."], "caution": "Some of these results are doubtful; see the notes after them.", "structure": {"cell": {"a": 4.049, "b": 17.654, "c": 12.353}, "sites": [["La", "4a", 0, 0.1176, 0], ["La", "4a", 0, 0.1319, 0.3749], ["Zn", "4a", 0, 0.4445, 0.2405], ["Sc", "4a", 0, 0.1997, 0.6714], ["Se", "4a", 0, 0.0471, 0.6349], ["Se", "4a", 0, 0.2906, 0.0228], ["Se", "4a", 0, 0.3101, 0.3249], ["Se", "4a", 0, 0.353, 0.6836], ["Se", "4a", 0, 0.4964, 0.9143]], "relaxed_in": "r²SCAN", "starting_structure": "a calculated one from the Alexandria database"}, "values": {"sites": {"La1": {"Vzz_1e21_V_per_m2": 4.92, "asymmetry": 0.29, "isotope": "139La", "quadrupole_coupling_size_MHz": 24.5, "highest_NQR_line_MHz": 5.21}, "La2": {"Vzz_1e21_V_per_m2": -6.71, "asymmetry": 0.14, "isotope": "139La", "quadrupole_coupling_size_MHz": 33.4, "highest_NQR_line_MHz": 7.15}, "Zn": {"Vzz_1e21_V_per_m2": 6.01, "asymmetry": 0.1, "isotope": "67Zn", "quadrupole_coupling_size_MHz": 17.7, "highest_NQR_line_MHz": 5.31}, "Sc": {"Vzz_1e21_V_per_m2": 0.46, "asymmetry": 0.99, "isotope": "45Sc", "quadrupole_coupling_size_MHz": 2.43, "highest_NQR_line_MHz": 0.465}, "Se1": {"Vzz_1e21_V_per_m2": 9.43, "asymmetry": 0.8}, "Se2": {"Vzz_1e21_V_per_m2": -4.75, "asymmetry": 0.54}, "Se3": {"Vzz_1e21_V_per_m2": 5.29, "asymmetry": 0.22}, "Se4": {"Vzz_1e21_V_per_m2": 3.75, "asymmetry": 0.66}, "Se5": {"Vzz_1e21_V_per_m2": 6.38, "asymmetry": 0.38}}}, "ground_state": {"method": "r²SCAN", "program": "dft", "energy_above_hull_meV_per_atom": 61, "magnetic_order": "none"}, "notes_on_the_results": {"notes": ["At La1, La2, Zn, Se1, Se2, Se3, Se4 and Se5, a coarser mesh of k-points may change the gradient by up to a quarter, or by 0.04 × 10²¹ V/m² where it is small.", "Where the asymmetry is near 1, Vzz's sign and axis say little."]}, "run_times": {"this_property": ["r²SCAN single point with electric field gradients, 2 runs (18 atoms): 48 s (192 k-points) and 94 s (540 k-points) on 16 vCPUs (Intel Xeon)."]}}